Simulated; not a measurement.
{"film": "amorphous InGaZnO₄ of low density (4.75 g/cm³)", "defect": "an oxygen vacancy", "method": "Plane-wave PAW DFT in VASP 6.6.1, with the potentials In_d, Ga_d_GW, Zn, O and H, at 450 eV, in a periodic amorphous cell of about 72 metal atoms, made self-consistent at the one k-point (¼, ¼, ¼). Each run begins with a rough one in PBEsol, which in a charged cell gives a BRMIX warning, as it starts from neutral atoms. Every run is a single point at a structure that r²SCAN relaxed in our DFT code, in a cell that a learned potential had quenched. A defect's structure is a minimum from a search about one site. It needn't be the lowest there, nor its charge the stable one. The cell has one defect for about 100 O, and a uniform background cancels any charge. Its O are matched to the perfect film's by the least movement, which also names any vacant site, and a distance from the defect is from the nearest of that site and its H. r²SCAN and LAK are meta-GGAs, and HSE06 is a screened hybrid. A quadrupole coupling, as NMR sees it, is C_Q = eQV_zz/h, where V_zz is the largest principal value in size of the electric field gradient at the nucleus, with the atoms at rest and no spin. η is that tensor's asymmetry, from 0 to 1, and near 1 the sign of C_Q means little. Q is 2.85783 for ²H, −25.58 for ¹⁷O, 772 for ¹¹⁵In, 107 for ⁷¹Ga and 122 for ⁶⁷Zn, in mb (Pyykkö, Mol. Phys. 116, 1328, 2018), the last good to 8%. The cores are frozen, so their polarisation is left out. The atoms described are any H, any hydroxyl's O, the nearest metal to any H on metal and, where electrons are trapped, the nearby metal or pair of metals whose spheres gain most s electrons in r²SCAN. Beside an H, those must also match the metals that hold the electrons in our DFT code. If that leaves no O or no metal, the most changed one is added, which is that within 4 Å whose 1s level the defect moves most, up or down. In, Ga and Zn count as bonded to O within 2.65, 2.35 and 2.5 Å, and to H within 2.45, 2.2 and 2.25, and H to O within 1.3.", "film's_making": "The film is modelled by 8 cubic, periodic and stoichiometric cells of 168 atoms, with no surface and no hydrogen of their own. A learned potential cooled each from a melt, at 10 K/ps from 1,900 to 700 K, in a swollen box that it then released, which left it less dense, with wider voids. r²SCAN relaxed the cells to zero pressure, though a cube keeps a shear stress of about 1 GPa, and aged them: it put a vacancy (neutral, and +2) or a proton at each O, or a hydride beside each metal atom, relaxed, undid that and relaxed again, and kept any form that was over 0.04 eV lower with no O–O or metal–metal bond. A wider search can still find lower ones. A sputtered or ALD film isn't made so, and its structure may differ.", "known_errors": "Against PySCF's r²SCAN with all electrons in 11 small molecules, the gradients at In, Ga and Zn were on average 10 to 12% too small with the usual potentials, and 2 to 4% with semicore ones, which free the next s and p shells. With either they were about 4% too small at O, and 3% too large at H. In four cells of amorphous InGaZnO₄, semicore potentials raised In's by 10%, Ga's by 9% and Zn's by 4%. No value here is corrected for that. In five defects' cells with the usual potentials, a cutoff of 600 eV or four k-points moved an element's in r²SCAN by under 1% on average. No larger cell was tried, and no second code has repeated a film.", "lab_check": "Against seven measured couplings of Zn, Ga and O in crystalline oxides and hydroxides, r²SCAN's median miss was 20%, which misses our bar of 15%, LAK's 20% and HSE06's 18%. r²SCAN's were 20 to 26% too small at three Ga, 43% at the one Zn, and up to 17% too large at three O. With semicore potentials, which we tried afterwards, its median miss was 18%. We found none at In or H, or in a film.", "series": "Quadrupole couplings: oxygen vacancies in amorphous InGaZnO₄ of low density (4.75 g/cm³)", "cell": {"name": "cell 4, site 149", "atoms_with_no_defect": "In24 Ga24 Zn24 O96", "side_Å": 13.71, "film's_density_g/cm³": 4.75}, "charge": "0", "metals_about_the_vacant_site_in_the_perfect_film": "Ga2Zn", "atoms_within_4_Å_of_the_defect_or_described_below,_by_their_numbers_in_this_cell,_xyz_in_Å": "the vacant site: 0.00 0.00 0.00; O 111: 0.02 0.54 1.46; Ga 41: 1.78 0.25 0.99; Ga 35: -1.87 0.75 1.21; Zn 62: -0.51 -0.48 -2.52; O 154: 2.64 0.04 -0.63; O 124: 0.36 1.22 -2.48; O 142: -2.35 1.48 -0.39; O 110: -0.69 -2.27 -1.56; O 107: -2.77 -0.99 0.69; O 104: 1.93 -1.08 2.35; O 126: 2.76 1.72 1.53; In 9: 2.32 0.60 -2.70; In 17: 0.54 0.16 3.57; O 75: -0.68 -3.37 1.32; O 101: -2.47 -0.40 -2.73; Zn 57: -2.02 -2.28 2.16; In 22: -2.90 -1.97 -1.33; Zn 56: 0.72 -2.77 2.42; O 96: 1.40 -1.28 -3.35; Zn 66: -0.18 3.03 -2.43; O 152: -0.65 -1.64 3.53; Ga 40: -0.87 -3.85 -0.42", "nuclei": [{"nucleus": "¹⁷O of atom 96", "is": "the most changed O within 4 Å", "neighbours_(and_how_many_O_each_metal_has)": "Ga at 1.92 Å (4 O), In at 2.19 Å (5 O), In at 2.23 Å (5 O), Zn at 2.23 Å (4 O)", "from_the_defect_Å": 3.85, "in_the_perfect_film": "Ga at 1.88 Å (4 O), In at 2.14 Å (5 O), In at 2.19 Å (5 O)", "moved_from_there_Å": 0.13, "in_the_perfect_film_in_r²SCAN": {"C_Q_MHz": 4.73, "η": 0.19}, "C_Q_MHz": {"r²SCAN": 3.89, "LAK": 3.52, "HSE06": 4.11}, "η": {"r²SCAN": 0.5, "LAK": 0.55, "HSE06": 0.46}}, {"nucleus": "⁷¹Ga of atom 35", "is": "a metal with a share of the trapped electrons", "neighbours": "O at 1.82, 1.91 and 2.03 Å; nearest metal Zn at 2.49 Å", "from_the_defect_Å": 2.35, "in_the_perfect_film": "O at 1.79, 1.82, 1.85 and 1.95 Å; nearest metal Zn at 3.12 Å", "moved_from_there_Å": 0.59, "s_electrons_gained_in_r²SCAN": 0.09, "in_the_perfect_film_in_r²SCAN": {"C_Q_MHz": -20.6, "η": 0.73}, "C_Q_MHz": {"r²SCAN": -27.1, "LAK": -27.6, "HSE06": -28.7}, "η": {"r²SCAN": 0.63, "LAK": 0.64, "HSE06": 0.61}}], "other_atoms_within_4_Å": {"columns": "the atom (and its neighbours), its distance from the defect in Å, C_Q in MHz in the perfect film in r²SCAN, the same here in r²SCAN, LAK and HSE06, and η here in r²SCAN", "rows": ["O 111 (InGa2, was InGaZn) 1.56 5.86 5.72 5.32 5.93 0.50", "Ga 41 (4 O) 2.05 19.4 -16.5 -16.5 -17.4 0.73", "Zn 62 (4 O) 2.62 25.6 35.8 36.5 36.5 0.55", "O 154 (In2GaZn) 2.71 2.47 -3.66 -3.48 -3.81 0.78", "O 124 (InZn2) 2.79 5.26 5.06 4.49 5.30 0.29", "O 142 (GaZn2) 2.81 -4.74 -4.27 -4.06 -4.46 0.69", "O 110 (In2GaZn) 2.84 4.56 4.54 4.03 4.81 0.04", "O 107 (In2GaZn) 3.03 3.15 3.29 3.20 3.40 0.20", "O 104 (In2GaZn) 3.23 2.88 -2.58 -2.36 -2.69 0.28", "O 126 (InGaZn) 3.59 4.88 4.77 4.34 4.96 0.18", "In 9 (5 O) 3.60 279 284 280 301 0.81", "In 17 (5 O) 3.61 -175 277 275 296 0.67", "O 75 (GaZn2) 3.68 4.83 4.86 4.48 5.02 0.68", "O 101 (InZn3) 3.70 2.59 3.68 3.41 3.86 0.65", "Zn 57 (4 O) 3.73 -31.1 -29.3 -29.3 -30.6 0.65", "In 22 (5 O) 3.75 353 279 275 298 0.28", "Zn 56 (4 O) 3.75 -26.1 26.7 27.1 27.2 0.88", "Zn 66 (3 O) 3.89 48.4 48.7 49.6 49.5 0.41", "O 152 (In2Zn2) 3.95 2.39 1.98 1.78 2.16 0.43", "Ga 40 (4 O) 3.97 24.1 26.0 26.0 27.0 0.70"]}, "run_times": ["r²SCAN ground state, with core levels and field gradients, in VASP, 2 runs (167 to 168 atoms): 566 to 996 s each on 16 vCPUs (Intel Xeon).", "LAK ground state, with core levels and field gradients, in VASP (167 atoms): 1,331 s on 16 vCPUs (AMD EPYC).", "HSE06 ground state, with core levels and field gradients, in VASP (167 atoms): 2,766 s on 16 vCPUs (AMD EPYC)."]}